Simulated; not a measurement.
{"formula": "Li4SbS4", "space_group": "Cmcm", "property": "magnetic ground state among collinear orders", "method": {"name": "r²SCAN", "program": "dft", "known_error": "On insulators without a U in our tests, it told rightly whether a magnet has a net moment or is an antiferromagnet in 124 of 135, missed measured ordered moments by 0.4 μB on average, and gave an order to 9 of 22 that really have none. Its competing phases and elements may have used any of our builds. Put on one zero, their energies agreed within 0.13 meV per atom in nine of ten, but about one magnetic run in fifty ended in another state."}, "notes": ["The moments are spins alone, and a site's is that within a sphere whose radius is about 0.4 of its atom's shortest bond.", "A label such as S1 counts that element's sites, in the structure's order.", "The values with spin–orbit coupling rest on a further run, with no atom moved and the spins started along c. All the others leave it out."], "caution": "Some of these results are doubtful; see the notes after them.", "values": {"magnetic_order": "antiferromagnetic", "kind_of_order_is_decided_in_this_method": true, "net_moment_μB_per_formula_unit": 0.0, "site_moments_μB": {"Sb": [0.1, -0.1], "S1": [0.04, -0.04], "S2": [0.16, -0.16]}, "with_spin_orbit": {"sizes_of_spin_moments_μB": {"S": {"from": 0.04, "to": 0.16}}}, "without_it_on_the_same_k_points": {"sizes_of_spin_moments_μB": {"S": {"from": 0.04, "to": 0.15}}}, "list_of_orders": [{"order": "the ground state's order (spins opposed in all of the S2–S2 pairs at 3.96 Å and none at 4.43 Å)", "energy_meV_per_magnetic_atom": -16.7}, {"order": "spins opposed in none of the S2–S2 pairs at 3.96 Å and all at 4.43 Å", "energy_meV_per_magnetic_atom": -15.1}, {"order": "spins opposed in none of the S2–S2 pairs at 3.96 Å and half at 4.43 Å", "energy_meV_per_magnetic_atom": -8.2}, {"order": "parallel spins (0.1 μB on S)", "energy_meV_per_magnetic_atom": 0}]}, "structure": {"cell": {"a": 10.613, "b": 8.804, "c": 7.809}, "sites": [["Li", "8e", 0.1517, 0, 0], ["Li", "8g", 0.1534, 0.2753, 0.25], ["Sb", "4c", 0, 0.6292, 0.25], ["S", "8f", 0, 0.2139, 0.0052], ["S", "8g", 0.2276, 0.5362, 0.25]], "relaxed_in": "r²SCAN", "starting_structure": "a calculated one from the Alexandria database"}, "ground_state": {"method": "r²SCAN", "program": "dft", "energy_above_hull_meV_per_atom": 86}, "notes_on_the_results": {"notes": ["By their coarse meshes of k-points, the list's energies can be several meV off.", "Spins are parallel out to 2.55 Å, and opposed in all of the S2–S2 pairs at 3.96 Å and in none at 4.43 Å. The spins form alternating (001) layers, 3.9 Å apart.", "This is the lowest state found from six collinear starts. The list's distances and energies, per magnetic atom, are from rougher runs with fewer k-points, on the structure relaxed from parallel spins. With the two compared states relaxed and with the full k-points, this state lies 17.2 meV per magnetic atom below parallel spins. The list leaves out the state without moments, which lies at +3.2. In the list, the states at −8.2 and 0 are metals. The atoms that count as magnetic here are all of the Sb and half of the S.", "In r²SCAN, a gap as narrow as this crystal's is often half the real one, or less."]}}